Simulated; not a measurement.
{"title": "The residual resistivity of W2N (fcc metal with ordered N in half of its octahedral holes) with O on sites of N, 6.2 for each 100 of all its sites, which is 19% of its N sites", "composition, at.%": {"W": 66.7, "N": 27.1, "O": 6.2}, "the perfect crystal": "W2N (fcc metal with ordered N in half of its octahedral holes), I4_1/amd (141)", "series": ["The residual resistivity of W2N (fcc metal with ordered N in half of its octahedral holes) with O on sites of N", "The residual resistivity of W2N (fcc metal with ordered N in half of its octahedral holes) with defects, about 6 for each 100 of all the crystal's sites", "The residual resistivity of nitrides with O on sites of N, about 6 for each 100 of all the crystal's sites"], "method": "The Kubo–Greenwood formula, summed by our own script on the levels and velocities of plane-wave PAW DFT in VASP 6.6.1, in r²SCAN, PBEsol and LDA, all on structures that PBEsol relaxed at 520 eV on 2×2×2 k-points. Each method has one self-consistent run on each cell, on 8 other inequivalent k-points, at 400 eV, with a Gaussian smearing of 0.1 eV and the PBE PAW datasets N, O and W. The runs have no spin, and no moments were tried. A periodic cell conducts perfectly by itself, so each one's conductivity, as a mean over directions, was summed with an added scattering rate η of 0.1 to 0.5 eV (a Lorentzian's half width), and fitted to 1/(ρ + aη) + cη. The result is the cells' mean ρ, and the extrapolation is our own. The atoms are at rest, so it leaves out phonons, as well as grain boundaries, surfaces, spin–orbit coupling and localisation beyond the cell.", "structures found by": "Three supercells of different shapes each had 128 W and 64 N sites. In each, 12 random N atoms were replaced by O. Each cell was shaken and relaxed on the learned potential PET-MAD, and PBEsol then relaxed its atoms and its cell. The disorder is frozen in, and wasn't annealed. We didn't calculate whether the crystal would hold so much, or would hold it in this form, so a real film may instead have other defects, clusters or a second phase.", "our tests": "We compared about 680 of our results with about 3 defects for each 100 sites, in PBEsol, with the dilute limit by another method and program, which they needn't match exactly. In hosts with ample carriers, about 530 defects with no spin gave a median of 0.99 times that limit, with four fifths between 0.78 and 1.22 times, and all between 0.3 and 2.5. Another 70 weak scatterers, whose limit is under 5 µΩ·cm, gave 0.8 to 2.3 times, and 34 that were run with spin 0.2 to 1.9. In semimetals and other hosts with few carriers, 46 gave 0.1 to 3.3 times. That leaves out the cases that we call unresolved and ten whose guests lay in another place, and no larger amount was compared. The functionals share these errors, so their spread is no bound on them.", "lab check": "This method narrowly passed its lab check on crystals. r²SCAN (or PBEsol, for three with moments) was off by a factor of 1.32 on average, where our limit for passing is 1.35, against the measured residual resistivities of 21 crystals with 2 to 26% of vacancies or solutes. It gave 0.6 to 1.3 times the measured value, but 3.5 times for one nitride whose perfect crystal is unstable. It put in the right order all ten pairs that differ only in amount, and whose measured values differ by over 20%. None had interstitials or exchanged atoms, and none was of NiAl, TiN, Ru, Mo, Rh or Ir.", "doubts": ["Some of these results are doubtful; see the notes after them."], "results": {"r²SCAN": {"the residual resistivity, in µΩ·cm": 36.8, "the same from each cell alone, µΩ·cm": [34.9, 38.7, 36.8], "the same from η of 0.2 to 0.6 eV, µΩ·cm": 38.9, "the same for the perfect crystal, which should give zero, µΩ·cm": 2.6, "states at the Fermi level, per eV and atom": 0.54, "the perfect crystal's states there": 0.56}, "PBEsol": {"the residual resistivity, in µΩ·cm": 34.9, "the same from each cell alone, µΩ·cm": [33.7, 37.4, 33.6], "the same from η of 0.2 to 0.6 eV, µΩ·cm": 36.9, "the same for the perfect crystal, which should give zero, µΩ·cm": 2.8, "states at the Fermi level, per eV and atom": 0.58, "the perfect crystal's states there": 0.6}, "LDA": {"the residual resistivity, in µΩ·cm": 34.6, "the same from each cell alone, µΩ·cm": [33.5, 37.0, 33.2], "the same from η of 0.2 to 0.6 eV, µΩ·cm": 36.6, "the same for the perfect crystal, which should give zero, µΩ·cm": 2.8, "states at the Fermi level, per eV and atom": 0.58, "the perfect crystal's states there": 0.6}}, "the methods' range, as % of their mean": 6, "the resistivity over the number of defects for each 100 of all the sites, µΩ·cm": {"r²SCAN": 5.9, "PBEsol": 5.6, "LDA": 5.5}, "each element's rough share of the states at the Fermi level within the atoms' spheres, in r²SCAN, %": {"W": 94, "N": 5, "O": 1}, "the relaxed cells, in PBEsol": {"density, g/cm³": 17.7, "the perfect crystal's density, g/cm³": 17.8, "swelling over the perfect crystal with as many sites, % by volume (unsure by 0.5 points or more)": 0.6, "the largest principal strain of any cell against the perfect crystal, at equal volumes, % (unsure by up to 2 points)": 1.3, "rms move of the atoms from their sites, Å": 0.09, "shortest and typical distance from an atom of the first element to the nearest of the second, Å": {"O–O": [2.47, 3.96], "O–N": [2.57, 2.68], "O–W": [2.04, 2.11], "N–N": [2.74, 2.81], "N–W": [2.02, 2.09], "W–W": [2.61, 2.7]}}, "the first cell": {"vectors, Å": [[-6.517, -10.643, -4.033], [10.68, -6.384, -3.746], [2.347, -6.372, 11.781]], "atoms, Å": [["N", 2.11, -14.9, -3.88], ["N", 2.02, -12.77, -1.94], ["N", 2.18, -17.01, 5.84], ["N", 4.3, -14.92, 2.06], ["N", 6.4, -14.88, -3.81], ["N", 6.32, -12.78, -1.9], ["N", 6.67, -19.15, 4.08], ["N", -4.26, -12.76, -0.04], ["N", 6.33, -17.04, -1.81], ["N", -2.15, -10.65, -3.93], ["N", -2.22, -8.52, -2.04], ["N", -2.04, -14.89, 3.83], ["N", -2.12, -12.78, 5.84], ["N", -0.02, -10.63, 1.96], ["N", 2.15, -10.64, -3.92], ["N", 2.24, -14.93, 3.9], ["N", 4.4, -12.77, 0.07], ["N", 4.28, -10.65, 1.98], ["N", 6.43, -10.62, -3.81], ["N", 6.38, -8.51, -1.88], ["N", 6.54, -14.88, 4.01], ["N", 6.45, -12.76, 5.96], ["N", 8.68, -12.76, 0.13], ["N", 8.57, -10.64, 2.05], ["N", -2.02, -10.63, 3.87], ["N", 8.59, -14.88, 2.08], ["N", 0.05, -8.52, -0.05], ["N", 0.24, -12.77, 7.8], ["N", 0.13, -10.61, 9.77], ["N", 2.25, -10.67, 3.95], ["N", 2.2, -8.49, 5.91], ["N", 4.34, -8.51, 0.05], ["N", 4.24, -6.38, 1.96], ["N", 4.5, -12.77, 7.94], ["N", 2.08, -4.26, -1.86], ["N", 6.55, -10.61, 3.99], ["N", 6.43, -8.5, 5.91], ["N", 8.64, -8.51, 0.14], ["N", 2.0, -17.02, -1.95], ["N", 6.41, -4.26, -1.9], ["N", 0.04, -4.28, 0.05], ["N", -0.02, -2.12, 1.99], ["N", 0.17, -8.5, 7.83], ["N", 10.73, -12.72, 6.03], ["N", 2.25, -6.39, 4.01], ["N", 2.2, -4.25, 5.98], ["N", 4.32, -4.25, 0.05], ["N", -2.25, -12.77, -2.07], ["N", 4.45, -8.49, 7.86], ["N", 0.0, -14.88, 1.93], ["N", -6.39, -10.66, -4.01], ["N", 4.18, -14.89, -5.79], ["O", 2.53, -19.14, 3.92], ["O", 4.43, -17.11, 0.18], ["O", 6.39, -17.03, 6.02], ["O", 0.18, -12.82, 0.0], ["O", 2.0, -8.49, -1.97], ["O", 2.08, -12.73, 5.89], ["O", -0.13, -6.35, 1.91], ["O", 8.92, -12.69, 7.97], ["O", 10.97, -10.64, 4.09], ["O", 4.1, -19.09, 2.01], ["O", -2.24, -17.04, 5.84], ["O", 0.24, -17.0, -0.07], ["W", 2.12, -14.9, -1.77], ["W", 4.23, -14.93, -3.68], ["W", 4.28, -14.83, -0.05], ["W", 2.15, -14.88, 1.8], ["W", 2.3, -19.16, 6.03], ["W", 4.59, -19.18, 4.1], ["W", 2.04, -12.77, -4.04], ["W", -0.11, -12.75, -2.12], ["W", 4.46, -16.98, 2.3], ["W", 6.57, -17.06, 0.28], ["W", 6.56, -17.0, 3.9], ["W", 4.28, -17.06, 5.75], ["W", 6.42, -14.93, -1.71], ["W", -2.15, -8.5, 0.08], ["W", -2.1, -8.5, 3.72], ["W", 6.47, -14.93, 1.9], ["W", 4.28, -12.82, -5.6], ["W", -1.96, -12.72, 7.94], ["W", 6.35, -12.76, -3.99], ["W", 4.22, -12.75, -2.02], ["W", -4.32, -12.78, 2.06], ["W", -2.23, -12.77, 0.05], ["W", -2.12, -12.77, 3.71], ["W", 6.52, -19.13, 1.98], ["W", -2.12, -10.66, -1.82], ["W", -0.04, -10.64, -3.83], ["W", -0.01, -10.56, -0.15], ["W", -2.14, -10.66, 1.76], ["W", -1.99, -14.86, 5.96], ["W", 0.08, -14.95, 4.03], ["W", 0.11, -14.89, 7.64], ["W", -4.33, -8.51, -2.17], ["W", 0.07, -12.77, 2.11], ["W", 2.29, -12.77, 0.15], ["W", 2.19, -12.79, 3.76], ["W", -0.01, -12.79, 5.71], ["W", 2.08, -10.72, -1.79], ["W", 4.24, -10.59, -3.65], ["W", 4.24, -10.61, -0.12], ["W", 2.16, -10.64, 1.84], ["W", 2.26, -14.92, 6.02], ["W", 4.38, -14.81, 4.17], ["W", 4.4, -14.91, 7.67], ["W", -0.14, -8.54, -2.16], ["W", 4.39, -12.77, 2.17], ["W", 6.51, -12.79, 0.19], ["W", 6.47, -12.76, 3.86], ["W", 4.41, -12.71, 5.84], ["W", 6.45, -10.64, -1.73], ["W", 8.58, -10.66, -3.64], ["W", 8.54, -10.64, -0.04], ["W", 6.44, -10.66, 1.89], ["W", 6.6, -14.82, 6.12], ["W", 8.67, -14.89, 4.2], ["W", 6.35, -8.57, -3.99], ["W", 4.33, -8.45, -2.06], ["W", 8.69, -12.76, 2.24], ["W", 0.1, -6.39, 4.04], ["W", 10.72, -12.83, 3.93], ["W", 8.64, -12.72, 5.85], ["W", -2.0, -10.61, 5.99], ["W", 0.11, -10.66, 4.06], ["W", 0.14, -10.65, 7.66], ["W", 8.78, -17.02, 5.87], ["W", 0.06, -8.58, 2.06], ["W", 2.18, -8.49, 0.18], ["W", 2.16, -8.52, 3.8], ["W", 0.07, -8.51, 5.72], ["W", -2.17, -6.39, -1.87], ["W", 2.34, -12.75, 8.01], ["W", -0.04, -6.4, -0.21], ["W", 8.42, -12.78, -1.97], ["W", 2.31, -10.56, 6.05], ["W", 4.34, -10.65, 4.09], ["W", 4.38, -10.61, 7.8], ["W", 2.28, -10.61, 9.72], ["W", 4.36, -8.52, 2.15], ["W", 6.47, -8.53, 0.21], ["W", 6.43, -8.54, 3.81], ["W", 4.35, -8.48, 5.76], ["W", 2.16, -6.32, -1.75], ["W", 6.53, -12.74, 8.06], ["W", 4.25, -6.37, -0.13], ["W", 2.2, -6.39, 1.9], ["W", 6.53, -10.62, 6.11], ["W", 8.6, -10.62, 4.17], ["W", 8.68, -10.57, 7.77], ["W", 4.29, -4.24, -2.07], ["W", 8.63, -8.5, 2.24], ["W", 10.75, -8.46, 0.35], ["W", 4.23, -19.19, -0.11], ["W", 2.0, -19.14, 1.82], ["W", 6.47, -6.38, -1.69], ["W", 11.04, -12.77, 8.12], ["W", 8.57, -6.38, -0.02], ["W", 6.41, -6.4, 1.88], ["W", 10.86, -10.65, 6.23], ["W", -4.14, -14.85, 4.06], ["W", 6.53, -21.29, 3.88], ["W", 2.04, -14.91, -6.0], ["W", 0.09, -4.18, 2.15], ["W", 2.16, -4.28, 0.24], ["W", 2.2, -4.25, 3.85], ["W", 10.73, -10.67, 1.97], ["W", 10.88, -14.87, 6.19], ["W", 2.28, -8.48, 8.02], ["W", -0.02, -2.13, -0.12], ["W", 8.54, -8.49, -1.97], ["W", 2.25, -6.35, 6.12], ["W", 4.27, -6.37, 4.05], ["W", 4.41, -6.36, 7.74], ["W", 2.17, -6.36, 9.71], ["W", 4.35, -4.25, 2.16], ["W", -0.04, -14.88, -3.82], ["W", -0.05, -14.91, -0.19], ["W", -2.12, -14.91, 1.73], ["W", 4.48, -8.57, 9.99], ["W", 6.49, -8.48, 8.02], ["W", -2.26, -12.77, -4.16], ["W", -4.36, -12.78, -2.14], ["W", -0.01, -17.01, 2.06], ["W", 2.28, -17.03, 0.15], ["W", 2.11, -17.0, 3.72], ["W", 0.15, -17.06, 5.74], ["W", 4.27, -17.02, -5.64], ["W", -4.29, -10.65, -3.84], ["W", -4.32, -10.63, -0.18], ["W", 4.2, -17.02, -1.96]]}, "notes_on_the_results": {"doubts": ["In our other runs this crystal has imaginary harmonic phonons in PBEsol, though those hadn't converged with their meshes, and the perfect supercell's atoms moved little here. "]}, "run_times": ["relaxations with the learned potential PET-MAD, and not DFT, 4 runs (192 atoms): 22 to 41 s each on 4 vCPUs (Intel Xeon).", "PBEsol relaxation, in VASP, 4 runs (192 atoms): 2,531 to 5,005 s each on 32 vCPUs (AMD EPYC, Intel Xeon).", "r²SCAN single point with optical matrix elements, in VASP, 6 runs (192 atoms): 1,267 to 2,890 s each on 32 vCPUs (AMD EPYC).", "PBEsol single point with optical matrix elements, in VASP, 6 runs (192 atoms): 1,005 to 1,770 s each on 32 vCPUs (AMD EPYC, Intel Xeon).", "LDA single point with optical matrix elements, in VASP, 6 runs (192 atoms): 689 to 1,587 s each on 32 vCPUs (AMD EPYC, Intel Xeon)."]}